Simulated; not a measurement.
{"step": "MoH2Cp2* → MoH2(Cp)* + (Cp)*", "covered_by": "H*, 12 in the cell, or 7.3 a nm²", "abbreviations": {"Cp": "cyclopentadienyl, C5H5"}, "face": "tetragonal MoSi₂(112)", "about": "Part of a network of reactions for the thermal atomic layer deposition of MoSi2 on itself. The slab was cut from the crystal at rev-vdW-DF2's lattice (a = 3.215, c = 7.867 Å), and is 8.3 Å thick, with its lowest 57% of atoms held and Si outermost. In rev-vdW-DF2 it had the lowest surface energy of 19 endings of 9 low-index faces that aren't polar, each in its smallest cell, at chemical potentials midway between those of the film's equilibria with its two neighbouring solids. In rev-vdW-DF2's tests of this slab with Cl, CO and an adatom, a finer k-mesh than the energies' moved an energy of adsorption by up to 0.02 eV (1.8%), a wider cell (where the site was the same) by 0.03 eV (2.3%), and more held layers by 0.09 eV (7.4%), where the percentages are of those energies' mean size. Its outer atoms shift off their symmetric places, in patterns that lie within 0.02 eV a cell of one another. The film is taken to be this form of the crystal, though it may grow in another, or be amorphous.", "method": "Plane-wave PAW DFT in our DFT code. rev-vdW-DF2 made the structures and vibrations, from starts that learned potentials proposed, and r²SCAN+rVV10, optB88-vdW and RPBE are single points on those structures. optB88-vdW is close kin to rev-vdW-DF2, so their agreement shows little. RPBE has no dispersion, so it binds large fragments too weakly, to the slab and to each other. A star marks what is adsorbed. Energies are electronic, with no zero-point energy unless they say so. PET-MAD ran with D3 dispersion. The slab is Mo32Si80, with its lowest 64 atoms held, in a cell of 1.65 nm² by 27.5 Å, with a dipole correction. Its k-mesh is 2×2 shifted for structures and 2×2 shifted for energies, which are extrapolated from a Gaussian smearing of 0.2 eV. Each energy had a search for lower electronic states. rev-vdW-DF2's also tested for a magnet, and the other methods have spin only where it found one. In a bond or a structure the slab's atoms are marked (s) and the layer's (l), and z is from the slab's highest atom under the layer alone. Atoms count as bonded within 1.22 times the sum of their covalent radii plus 0.1 Å, and hollows of different stacking aren't told apart. Wavenumbers are with the slab held still, so by the reduced mass the stretch of a bond to one of its atoms is too low, by up to about half where that atom is much the lighter. The layer is held still too, so the stretch of a heavy atom's bond to one of its light atoms can be several times too low. The layer's copies are spectators, and whatever the equation names is added to them. Every structure has that same count, which stay whole on the slab but are arranged anew, and its energy is taken against the layer alone, as its own search arranged it, which needn't be the lowest way. What is added can squeeze the spectators into the rest of a small cell, which can cost more than on a wide face at this coverage. Only a metal atom that is added, bare or in a complex, may bond to spectators, and not if one of its ligands is their like. Any other bond to one counts as another species, and so as another step. Whether such a layer would form, or last at a process's temperature, isn't tested here. Each reactant and product is at its lowest found, in a cell of its own with the whole layer. But MoH2Cp2* was sought by landing the free molecule, so a lower form may lie behind a barrier. A path may pass through such a form, and the values still count from the given one.", "the_layer_alone_in_rev-vdW-DF2": {"copies_by_their_bonds": {"H to 1 Si": 8, "H to 1 Mo and 1 Si": 4}}, "search": "The learned potential PET-MAD began 64 scans, tried tops in 96 further arrangements of the spectators, and refined the lowest. DFT tried 3 of its lowest paths, and a lower one may exist. Moves between sites, of the spectators too, are taken to be faster than the step.", "known_errors": ["Against 15 barriers of small molecules on Ru, Rh, Ir and NiAl, derived from measurements (three are those of functionals that match molecular beams, one of them RPBE), the mean absolute error was 0.41 eV (46% of the mean size) in rev-vdW-DF2, 0.50 (55%) in r²SCAN+rVV10, 0.35 (39%) in optB88-vdW and 0.16 (18%) in RPBE. On average rev-vdW-DF2 put the 7 from the gas 0.56 eV (77%) too low, the 5 splittings on the surface 0.29 eV (31%) too low and the 3 recombinations 0.28 eV (22%) too high. In rev-vdW-DF2, 29 differences between them of over 0.2 eV (0.87 on average) were 58% off, and 86% had the right sign. So rev-vdW-DF2 missed our pass mark (0.2 eV and 25%, with differences under 50% off and 85% right in sign). RPBE met it. Trends between faces are barely tested. No measured case had a halogen, a precursor or a large ligand, or was on Mo or a silicide.", "In all 26 whole reactions that were checked against tabulated enthalpies (of metal halides, carbonyls and RuO₄), all four methods put the way from the gaseous precursor to the film too far uphill, by a mean 1.6 to 1.9 eV a molecule (47% to 57% of the mean size). Their spread doesn't show this error, and how it's shared among the steps is unknown.", "That check is of clean faces. Among spectators only two values were checked, water's binding among O on Ru and CO's barrier to burning among O on Rh (with 0.44 of a layer, against the measured 0.5), and the mean absolute error was 0.18 eV (20% of the mean size) in rev-vdW-DF2, 0.33 (37%) in r²SCAN+rVV10, 0.18 (21%) in optB88-vdW and 0.27 (30%) in RPBE. These are too few for a pass.", "A lower arrangement may exist. A fragment that is no step's reactant has seldom had such a start.", "Of 161 random states and tops on covered faces, a search twice as long from another seed found one lower by over 0.1 eV for 29 (18%), by 1.12 eV at most, and only a higher one for 25. It found one for 1 of the 2 that had none.", "In 14 random cases with no spin in the narrower cells, VASP's r²SCAN+rVV10 gave the saddles' heights over their two ends within 0.008 eV of this program's on average (1.0% of their mean size), and 0.04 eV at worst."], "outcome": "The top is a saddle that was converged on DFT's forces, with a negative curvature along its mode. DFT relaxations from its two sides gave the structures before and after it. Those could stop at 0.05 eV/Å, so either may be a shelf and no true minimum. It's the highest point of a path of several stages, not all of which DFT followed. An earlier saddle, 0.31 eV lower in rev-vdW-DF2, changes how the reactants are bound, and this top is from a further search that began beyond it.", "top_above_the_reactants_eV": {"covered": {"rev-vdW-DF2": 2.26, "r²SCAN+rVV10": 2.27, "optB88-vdW": 2.28, "RPBE": 2.67, "range": "0.41 eV, 17% of their mean size (0.02 eV without RPBE)"}}, "top_above_the_free_molecule_eV": {"covered": {"rev-vdW-DF2": 0.85, "r²SCAN+rVV10": 0.71, "optB88-vdW": 0.83, "RPBE": 2.71, "range": "2.00 eV, 157% of their mean size (0.14 eV without RPBE)", "signs": "agree"}, "clean": {"rev-vdW-DF2": -0.15, "r²SCAN+rVV10": -0.2, "optB88-vdW": -0.23, "RPBE": 1.09}}, "rise_of_the_top_from_the_clean_face_eV": {"rev-vdW-DF2": 1.0, "r²SCAN+rVV10": 0.91, "optB88-vdW": 1.06, "RPBE": 1.62, "range": "0.71 eV, 62% of their mean size (0.15 eV without RPBE)", "signs": "agree"}, "rates": {"about": "By transition-state theory, at kT/h over the highest in free energy of the top and the two sides, with no tunnelling, diffusion or count of equivalent paths. Where two fragments meet, a constant is per site, and is to be multiplied by both coverages. The adsorbate's atoms vibrate harmonically on a rigid slab, with imaginary modes and those under 50 cm⁻¹ raised to that, which understates the entropy of what is loosely bound. They leave out the layer's own vibrations and the entropy of its arrangements. The products apart have no energy here, so no rise to them is counted.", "°C": [200, 300, 400], "forward": {"rev-vdW-DF2_zero_point_change_to_the_top_eV": -0.07, "rev-vdW-DF2_prefactor_over_the_top_at_300_°C_per_s": "1.6e+12", "log10_rate_constant_per_s": {"rev-vdW-DF2": [-11.1, -7.0, -4.1], "r²SCAN+rVV10": [-11.3, -7.2, -4.3], "optB88-vdW": [-11.3, -7.2, -4.3], "RPBE": [-15.5, -10.7, -7.2], "range": [4.4, 3.7, 3.1], "range_without_RPBE": [0.2, 0.2, 0.2]}}, "from_the_gas": {"about": "Of an ideal gas that is trapped at every collision, and then either leaves or takes this step, on 15 sites a nm². It assumes a free way to where the path begins, which may be a ready hole in the layer, so the real chance may be orders of magnitude lower.", "collisions_per_site_and_s_at_10_Pa": [5300.0, 4900.0, 4500.0], "log10_chance_per_collision_if_the_way_in_is_free": {"rev-vdW-DF2": [-14.2, -12.5, -11.3], "r²SCAN+rVV10": [-12.7, -11.3, -10.3], "optB88-vdW": [-14.0, -12.4, -11.2], "RPBE": [-34.0, -28.9, -25.2], "range": [21.3, 17.6, 14.9], "range_without_RPBE": [1.5, 1.2, 1.0]}}}, "in_rev-vdW-DF2": {"apart": {"MoH2Cp2*": "Mo to 1 Si; H to 1 Si"}, "along_the_path": {"before": {"eV_against_the_top_on_the_structures_mesh": -0.04, "parting_Mo1–C8_Å": 2.37, "bonded": "Mo to 1 Mo and 2 Si; C to 1 Si; H to 1 Si"}, "top": {"eV_against_the_top_on_the_structures_mesh": 0.0, "parting_Mo1–C8_Å": 2.75, "bonded": "Mo to 1 Mo and 2 Si; C to 1 Si; H to 1 Si"}, "after": {"eV_against_the_top_on_the_structures_mesh": -0.2, "parting_Mo1–C8_Å": 3.66, "bonded": "Mo to 1 Mo and 2 Si; C to 1 Si"}}, "at_the_top": {"bonds_to_the_slab_Å": {"Mo1–Si(s)": [2.47, 2.72], "Mo1–Mo(s)": [3.13], "C6–Si(s)": [1.94], "H22–Si(s)": [1.76]}, "own_bonds_Å": {"C2–C4": 1.36, "C4–C6": 1.48, "C6–C8": 1.48, "Mo1–H9": 2.15, "C2–C10": 1.45, "C8–C10": 1.37, "Mo1–C12": 2.27, "Mo1–C14": 2.35, "C12–C14": 1.43, "Mo1–C16": 2.33, "C14–C16": 1.42, "Mo1–C18": 2.28, "C16–C18": 1.43, "Mo1–C20": 2.24, "C12–C20": 1.44, "C18–C20": 1.44, "Mo1–H22": 1.79, "Mo1–H23": 1.67}, "bader_charge_e": -0.65, "bader_charges_e": {"Mo1": 0.91, "C2": -0.04, "C4": -0.05, "C6": -0.58, "C8": -0.14, "C10": -0.03, "C12": -0.1, "C14": -0.12, "C16": -0.11, "C18": -0.13, "C20": -0.13}, "work_function_eV": {"the_layer_alone": 4.85, "with_it": 3.94}, "wavenumbers_cm-1": "42i 52 59 69 79 103 124 126 140 179 240 315 342 367 384 526 550 582 588 634 656 698 725 785 799 801 809 817 819 832 848 876 891 905 928 942 955 968 986 988 990 1023 1040 1050 1085 1099 1131 1174 1240 1287 1343 1349 1377 1400 1407 1420 1512 1524 1854 2828 2881 3103 3114 3121 3128 3136 3141 3153 3159", "to_the_nearest_spectators_Å": ["H13–H(l) 2.37", "H15–H(l) 2.44", "C6–H(l) 2.49"], "structure_Å": "Mo1 0.00 0.00 1.62; C2 -0.50 -4.61 3.35; H3 -0.40 -5.50 3.97; C4 -1.59 -4.26 2.62; H5 -2.56 -4.77 2.58; C6 -1.30 -3.00 1.88; H7 -2.06 -2.21 2.06; C8 0.08 -2.66 2.29; H9 0.79 -1.99 1.76; C10 0.55 -3.63 3.14; H11 1.57 -3.71 3.52; C12 -0.70 1.88 2.69; H13 -1.05 2.78 2.21; C14 -1.53 0.82 3.19; H15 -2.62 0.76 3.09; C16 -0.69 -0.11 3.84; H17 -1.00 -1.05 4.29; C18 0.66 0.35 3.77; H19 1.53 -0.14 4.19; C20 0.66 1.60 3.05; H21 1.52 2.24 2.86; H22 1.76 -0.36 1.54; H23 -0.26 1.35 0.66; Mo(s) 0.12 -1.12 -1.31; Si(s) -2.00 -0.18 -0.22; Si(s) 1.78 0.38 -0.06; Si(s) -1.33 -3.05 -0.06; H(l) -2.50 2.72 0.33; H(l) -4.41 0.25 1.52; H(l) -3.10 -3.87 0.40"}}, "notes": ["On the clean face, the reactants are still whole on both sides of the saddle, so it only changes how they're bound. "], "doubts": ["Some of these results are doubtful; see the notes after them."], "notes_on_the_results": {"doubts": ["MoH2Cp2*, with the layer, moves an atom of the slab by about 0.76 Å, so it doesn't simply lie on the face as that was cut.", "The top, with the layer, moves an atom of the slab by about 0.83 Å, so it doesn't simply lie on the face as that was cut."]}, "run_times": ["a search for a fragment's layers with the learned potential PET-MAD (151 atoms): 2,622 s on 16 vCPUs (AMD EPYC).", "anneals by molecular dynamics, and relaxations with a learned potential, and not DFT (124 atoms): 107 s on one shared H100.", "relaxations with a learned potential, and not DFT (124 atoms): 2 s on one shared H100.", "rev-vdW-DF2 relaxation of a slab in our DFT code, 5 runs (124 atoms): 69 to 192 s each on 16 vCPUs (AMD EPYC, Intel Xeon).", "rev-vdW-DF2 single point on a slab in our DFT code, with a search for lower electronic states, 4 runs (124 to 147 atoms): 38 to 501 s each on 16 vCPUs (AMD EPYC, Intel Xeon).", "a search for a fragment's poses with the learned potential PET-MAD (135 atoms): 1,533 s on 16 vCPUs (AMD EPYC).", "a search for a step's saddles with the learned potential PET-MAD, 3 runs (135 to 147 atoms): 5,154 to 8,197 s each on 16 vCPUs (AMD EPYC, Intel Xeon).", "a search for a fragment's poses among spectators with the learned potential PET-MAD (147 atoms): 1,384 s on 16 vCPUs (AMD EPYC).", "rev-vdW-DF2 search for a saddle and its ends in our DFT code, with the learned potential PET-MAD choosing the steps, 2 runs (147 atoms): 2,007 to 6,283 s each on 16 vCPUs (AMD EPYC, Intel Xeon).", "r²SCAN+rVV10 single point on a slab in our DFT code, with a search for lower electronic states, 2 runs (124 to 147 atoms): 98 to 207 s each on 16 vCPUs (AMD EPYC, Intel Xeon).", "optB88-vdW single point on a slab in our DFT code, with a search for lower electronic states, 2 runs (124 to 147 atoms): 36 to 106 s each on 16 vCPUs (AMD EPYC, Intel Xeon).", "RPBE single point on a slab in our DFT code, with a search for lower electronic states, 2 runs (124 to 147 atoms): 22 to 29 s each on 16 vCPUs (AMD EPYC).", "rev-vdW-DF2 force constants of an adsorbate by finite differences in our DFT code, 4 runs (147 atoms): 856 to 2,126 s each on 16 vCPUs (AMD EPYC, Intel Xeon)."]}